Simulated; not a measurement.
{"formula": "Cs4PbBr6", "space_group": "R-3c", "property": "an insulator's optical gap, which is its quasiparticle gap less the exciton's binding", "method": {"name": "G₀W₀ with the Bethe–Salpeter equation, starting from the crystal as relaxed in r²SCAN+rVV10", "program": "dft", "as_run": ["Optical gap by G₀W₀ and the Bethe–Salpeter equation, in the DFT code, from r²SCAN's states on its structure from r²SCAN+rVV10. Spin–orbit coupling, phonons and the ions' screening are left out."], "by_quantity": ["optical gap: G₀W₀ and the Bethe–Salpeter equation, for the lowest exciton, which may be dark or indirect"], "in_general": "The lowest singlet exciton's binding energy is taken off G₀W₀'s gap from r²SCAN, which copper can make 1 eV too low. Spin–orbit coupling, phonons and the ions' screening are left out. The result missed 45 measured optical gaps above 3 eV by 0.4 eV on average, against HSE06's 0.8. It was 0.3 eV too high in d⁰ and f⁰ oxides under 5 eV, probably partly because our basis is incomplete, and averaged 0.3 too low above 5 eV. The DFT code calculates the quasiparticle levels and solves the equation. Our own scripts extrapolate both in k-points and basis, subtract the binding from the gap, and use the Wannier–Mott formula for an exciton that is too wide.", "caveats": ["No parameter was fitted to measurement, but r²SCAN is G₀W₀'s usual start here because it came nearest to measured gaps in tests, which may have included this crystal."]}, "notes": ["Optical gap by G₀W₀ and the Bethe–Salpeter equation, in the DFT code, from r²SCAN's states on its structure from r²SCAN+rVV10. Spin–orbit coupling, phonons and the ions' screening are left out."], "values": {"optical_gap_by_G₀W₀_and_the_Bethe–Salpeter_equation_in_eV": 5.04, "energy_of_the_lowest_direct_exciton_by_G₀W₀_and_the_Bethe–Salpeter_equation_in_eV": 5.05, "excess_of_the_least_direct_gap_over_the_band_gap_by_G₀W₀_before_the_exciton_in_eV": 0.01, "binding_energy_of_the_exciton_that_the_optical_gap_counts_in_eV": 1.15, "band_gap_by_G₀W₀_before_the_exciton_in_eV": 6.19, "is_found_to_have_a_dark_or_weak_lowest_exciton_with_no_bright_line_within_0.4_eV_(counted_as_no_if_its_brightness_isn't_calculated)": false}, "structure": {"cell": {"a": 13.597, "c": 17.244}, "sites": [["Cs", "6a", 0, 0, 0.25], ["Cs", "18e", 0.3769, 0, 0.25], ["Pb", "6b", 0, 0, 0], ["Br", "36f", 0.0297, 0.1948, 0.398]], "relaxed_in": "r²SCAN+rVV10", "starting_structure": "a measured one from the Crystallography Open Database"}, "notes_on_the_results": {"notes": ["Band gap by G₀W₀: 6.19 eV, indirect, from the zone-boundary point k = (0, 0, 1.5) to Γ. The least direct gap is 6.20 eV, at Γ. Other k-points, in another valley or along a flat band, lie so near an edge in energy that whether the gap is direct is too close to tell. Taken at face value, the valence band is 0.01 eV lower at Γ than at the zone-boundary point k = (0, 0, 1.5). In r²SCAN+rVV10 the valence-band top is at Γ, where G₀W₀'s band is too near its own top to tell which is higher. Here k is in the reciprocal axes of the conventional cell.", "On r²SCAN's bands, all moved by one shift, the equation binds the lowest singlet exciton by 1.18 eV below the least direct gap, with an electronic permittivity of 2.72 in the random-phase approximation, after numerical corrections to the 1.09 and 1.09 eV that meshes of 8 and 27 k-points give. On G₀W₀'s own levels, by a run on a coarse mesh, that becomes 1.15 eV.", "The lowest singlet is bright.", "Optical gap: 5.04 eV, with a numerical error of about 0.09 eV. The binding energy is taken off the band gap, which lies a little under the least direct one.", "Spin–orbit coupling narrows r²SCAN's gap by 0.77 eV, which isn't included."], "on_the_method": {"uncertainty_of_the_calculation": {"optical gap": "0.09 eV"}}}, "run_times": {"this_calculation": ["G₀W₀@r²SCAN quasiparticle energies with their ground state, 2 runs (22 atoms): 24 s (2 k-points, 2,182 bands, 100 eV screening cutoff) and 45 s (1 k-point, 2,408 bands, 105 eV screening cutoff) on 16 vCPUs (AMD EPYC).", "G₀W₀@r²SCAN quasiparticle energies with their ground state, 3 runs (22 atoms): from 67 s (2×2×2 k-mesh, 2,182 bands, 100 eV screening cutoff) to 3.8 min (1 k-point, 8,921 bands, 260 eV screening cutoff) on 60 vCPUs (AMD EPYC), summing to 6.4 min.", "G₀W₀@r²SCAN quasiparticle energies with their ground state (22 atoms, 1 k-point, 2,182 bands, 100 eV screening cutoff): 91 s on 4 vCPUs (Intel Xeon).", "r²SCAN single point (22 atoms, 3×3×3 k-mesh): 33 s on 4 vCPUs (Intel Xeon).", "r²SCAN single point (22 atoms, 54 k-points): 18 s on 16 vCPUs (Intel Xeon).", "r²SCAN single point with band energies, 4 runs (22 atoms): from 6 s (3×3×3 k-mesh, bands at 6 k-points) to 16 s (54 k-points, bands at 53 k-points) on 16 vCPUs, summing to 45 s.", "r²SCAN single point with band energies (22 atoms, 3×3×3 k-mesh, bands at 2 k-points): 21 s on 4 vCPUs (Intel Xeon).", "r²SCAN DFPT permittivity and Born charges with their ground state (22 atoms, 3×3×3 k-mesh, 4×4×4 k-mesh for the field's response in a reduced basis): 4.1 min on 16 vCPUs (Intel Xeon).", "BSE@r²SCAN singlet and triplet excitons with their ground state and RPA screening, 3 runs (22 atoms, 36 valence and 12 conduction bands, 739 empty bands in the screening, 50 eV screening cutoff): from 62 s (2×2×2 k-mesh) to 4.9 min (3×3×3 k-mesh) on 16 vCPUs, summing to 7.3 min.", "BSE@r²SCAN singlet and triplet excitons with their ground state and RPA screening (22 atoms, 2×2×2 k-mesh, 62 valence and 47 conduction bands, 2,412 empty bands in the screening, 110 eV screening cutoff): 4.7 min on 32 vCPUs (AMD EPYC).", "BSE@G₀W₀@r²SCAN singlet exciton with its quasiparticle energies and ground state (22 atoms, 2×2×2 k-mesh, 36 valence and 12 conduction bands, 2,090 empty bands in the screening, 100 eV screening cutoff): 35 min on 16 vCPUs (AMD EPYC).", "r²SCAN+SOC single point with band energies (22 atoms, 3×3×3 k-mesh, with a search for the band edges over many further k-points): 23 s on 16 vCPUs (AMD EPYC).", "Together these used 22 vCPU-hours."]}}